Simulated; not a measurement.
{"formula": "Ba(ClO4)2", "space_group": "Fddd", "property": "orbital make-up of the electronic states", "method": {"name": "r²SCAN, with Löwdin's projections of the states", "program": "our DFT code", "known_error": "In our tests on 61 crystals, our DFT code and VASP agreed within 0.05 eV on a centre and 1 point on a share nine times in ten, but another choice of orbitals often changes a share by 10 to 60% of itself, and typically moves a centre by 0.1 eV, or by 0.3 for an early metal's d and 0.7 for a metal's p."}, "notes": ["Our DFT code projects the states on free atoms' orbitals, made orthogonal by Löwdin's method, and our own script averages over energy, so counts and shares are approximate.", "A shell's centre is the mean energy of the middle 80% of its filled states, over all its element's atoms, and its marks are the means around their 10% and 90% points. Its count includes its share of the bonds, so a formally empty shell has one too.", "What a shell has below the lowest energy that is counted, as in the 2s bands of N, O and F, is left out, so its count can be short.", "Energies are from the valence-band top, and states are counted down to −12 eV, or −17 for Ba 5p. A shell may have gaps between its marks, so its centre is a mean and needn't be a level. Weight in a distant band can pull a mark far out, and the centre too.", "The shares of the highest filled and the lowest empty state are means over any states that are degenerate with them. Those within 0.3 eV can differ, since a flatter band nearby can outweigh that state.", "The rest of the states lies in shells that aren't named, such as most elements' outer s, or in no orbital, as between the atoms. At the lowest empty state it is so large that the named shells are a poor description. Most metals' empty p shells aren't projected on, so their neighbours' counts and shares take in part of that weight.", "The empty d shell of Ba is projected on for the shares, and not for the counts.", "The d shell of Ba is wide enough to take in part of the neighbours' states, so its weight in the filled states can be too high.", "These states are calculated without spin–orbit coupling, which would split Ba 5p.", "The remaining notes are on the crystal's structure and ground state.", "The gap in r²SCAN is typically 20 to 30% too narrow, by our tests."], "values": {"filled_shells": {"Ba 5p": {"electrons_per_atom": 6.0, "centre_eV": -10.27, "lower_mark_eV": -11.0, "upper_mark_eV": -8.6}, "Cl 3p": {"electrons_per_atom": 1.4, "centre_eV": -7.26, "lower_mark_eV": -7.6, "upper_mark_eV": -5.6}, "O 2p": {"electrons_per_atom": 4.7, "centre_eV": -2.77, "lower_mark_eV": -7.6, "upper_mark_eV": -0.3}}, "shares_within_0.3_eV_of_the_valence_band_top_percent": {"O 2p": 99, "the rest": 1}, "shares_within_0.3_eV_of_the_conduction_band_bottom_percent": {"Ba 5d": 41, "O 2p": 19, "Cl 3p": 13, "the rest": 28}, "shares_of_the_highest_filled_state_percent": {"O 2p": 99, "the rest": 1}, "shares_of_the_lowest_empty_state_percent": {"O 2p": 22, "Ba 5d": 6, "Cl 3p": 1, "the rest": 72}}, "structure": {"origin_choice": 2, "cell": {"a": 7.28, "b": 11.703, "c": 14.398}, "sites": [["Ba", "8a", 0.125, 0.125, 0.125], ["Cl", "16f", 0.125, 0.4283, 0.125], ["O", "32h", 0.0318, 0.2478, 0.8557], ["O", "32h", 0.0877, 0.3534, 0.2042]], "relaxed_in": "r²SCAN", "starting_structure": "a measured one from the Crystallography Open Database"}, "ground_state": {"method": "r²SCAN", "program": "our DFT code", "energy_above_hull_meV_per_atom": 81, "magnetic_order": "none"}, "notes_on_the_results": {"notes": ["The highest energy at which Ba 5p holds most of the states is −10.17 eV, with no empty range between that and the next filled states."]}, "run_times": {"this_property": ["Our DFT code, r²SCAN single point with density of states, 2 runs (22 atoms, 5×5×5 k-mesh, 10×10×10 k-mesh for the density of states): 29 to 37 s each on 16 vCPUs (AMD EPYC).", "Of these, the runs added for the analysis of the shells (methods run: r²SCAN) used 7.7 vCPU-minutes.", "Of these, the runs added for the analysis of the band edges (methods run: r²SCAN) used 9.9 vCPU-minutes.", "A calculation may also rest on runs that weren't added for it."]}}